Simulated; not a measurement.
{"material": "Al0.75Sc0.25N with Be on 18.8% of the cation sites and compensating vacancies on 6.25% of the N sites, stress-free", "wanted": "its permittivity, stiffness and piezoelectric constants", "series": ["Wurtzites with 9 Be on cation sites and 3 anion vacancies, in a cell of 48 formula units, stress-free: the host changes", "Al0.75Sc0.25N with 9 X on cation sites and 3 anion vacancies, in a cell of 48 formula units, stress-free: the element X changes", "Al0.75Sc0.25N with 3n Be on cation sites and n anion vacancies, in a cell of 48 formula units, stress-free: the number n changes"], "method": "Plane-wave PAW DFT in our DFT code, at 0 K, in a neutral periodic cell of 48 formula units, Al27Sc12Be9N45, with a smooth cutoff centred at 570 eV (510 in HSE06). Structures were searched with the learned potential PET-MAD, and relaxed on the forces of r²SCAN+rVV10. The cations are in one fixed quasi-random arrangement. Vacancies and guest anions are on the lowest sites that a search of the stress-free phase found. The cell's a and c are relaxed, and it keeps its hexagonal shape. Values in r²SCAN, PBEsol, LDA and HSE06 are each relaxed again in that functional, on its own lattice. Gaps are between the last filled and the first empty level on four k-points that include Γ, after a search for lower electronic states. Optical permittivities and Born charges are by perturbation theory, on k-points that our DFT code refines. The ions' harmonic response, the stiffness and the Berry phases are by finite differences on the k-point (¼, ¼, ¼), and in HSE06 on those four points.", "definitions": "Permittivities are relative and at fixed strain, stiffnesses are at fixed field, and piezoelectric constants are the proper ones. All are those of one domain, with no part from moving walls, hopping defects or a change of phase. Axis 3 is c, from a cation to the anion that it bonds along c, and the tensors are averaged about it. d33f = e33/C33 and e31f = e31 − e33·C13/C33 are a clamped film's, kt² = e33²/(e33² + ε₀·ε33·C33), and the sound speed is the longitudinal one at open circuit. The effective polar frequency is that at which one vibration with all the Born charges' strength would give the ions' part of the permittivity. The shifts are means along axis 3, for a field or a strain along it, and linearity is tested only there. Coordinations are Hoppe's effective ones.", "known_errors": ["Mean errors of r²SCAN+rVV10 against measurements at room temperature, with marks that were set beforehand: undoped wurtzites' stiffness, 5% on 15 values (mark 10%); undoped wurtzites' piezoelectric constants, 17% on 6 values (mark 20%); undoped wurtzites' static permittivity, 8% on 5 values (mark 15%); AlScN's stiffness, 5% on 14 values (mark 10%) and 8% on 6 changes with doping (mark 50%); AlScN's piezoelectric constants e, 10% on 11 values (mark 20%) and 22% on 2 changes with doping (mark 50%); AlScN's piezoelectric constants d, 13% on 7 values (mark 30%); d33 in wurtzite alloys other than AlScN, 57% on 4 values (mark 30%), which misses; their gain in d33, 37% on 6 changes with doping (mark 50%); AlN alloys' coupling, 36% on 7 values (mark 30%) and 65% on 2 changes with doping (mark 50%), which misses; AlN alloys' sound speed, 6% on 5 values (mark 7%) and 20% on 3 changes with doping (mark 50%); AlN alloys' static permittivity, 19% on 8 values (mark 20%); wurtzites' optical permittivity, 12% on 11 values (mark 10%) and 37% on 5 changes with doping (mark 50%), which misses.", "For AlN and its alloys alone, the sizes were off by these amounts: static permittivity −35 to +15% (9 values); constants e −13 to +24% (14 values); constants d −22 to +28% (9 values); coupling −4 to +94% (7 values); stiffness −16 to +14% (19 values); optical permittivity −6 to −3% (3 values).", "Most alloys' measured values are films' or resonators', and laboratories differ by up to about half, so that error may not all be the method's. Strained films, GaN's piezoelectric constants and hosts other than AlN, GaN and ZnO weren't checked against measurements.", "Against denser k-meshes, in three alloys, the semilocal permittivities, stiffnesses and e33 moved by 0.2% at most, and the shears' e by under 2%.", "In 8 polar cells VASP, along our DFT code's patterns of shifts, differed on average by 12.6% in the ions' part of ε33, 1.2% in e33 and 0.3% in C33.", "In 12 nitride alloys, the standard deviation between two or three quasi-random arrangements was 0 to 8% in e33, 1 to 12% in d33f and 0 to 5% in ε33."], "phases": {"wurtzite": {"static_permittivity_33": {"r²SCAN+rVV10": 14.22, "r²SCAN": 14.26, "PBEsol": 15.28, "LDA": 15.02, "HSE06": 13.97}, "static_permittivity_11": {"r²SCAN+rVV10": 9.35, "r²SCAN": 9.35, "PBEsol": 9.97, "LDA": 9.81, "HSE06": 9.1}, "optical_permittivity_33": {"r²SCAN+rVV10": 5.05, "r²SCAN": 5.01, "PBEsol": 5.55, "LDA": 5.5, "HSE06": 4.77}, "optical_permittivity_11": {"r²SCAN+rVV10": 4.8, "r²SCAN": 4.77, "PBEsol": 5.23, "LDA": 5.18, "HSE06": 4.56}, "e33_C_per_m2": {"r²SCAN+rVV10": 2.55, "r²SCAN": 2.51, "PBEsol": 2.71, "LDA": 2.81, "HSE06": 2.56}, "e31_C_per_m2": {"r²SCAN+rVV10": -0.62, "r²SCAN": -0.6, "PBEsol": -0.64, "LDA": -0.66, "HSE06": -0.6}, "e15_C_per_m2": {"r²SCAN+rVV10": -0.11, "r²SCAN": -0.1, "PBEsol": -0.11, "LDA": -0.11, "HSE06": -0.1}, "d33_pm_per_V": {"r²SCAN+rVV10": 27.6, "r²SCAN": 26.5, "PBEsol": 36.9, "LDA": 38.1, "HSE06": 27.7}, "d31_pm_per_V": {"r²SCAN+rVV10": -9.9, "r²SCAN": -9.5, "PBEsol": -13.2, "LDA": -13.5, "HSE06": -9.8}, "d15_pm_per_V": {"r²SCAN+rVV10": -1.1, "r²SCAN": -1.0, "PBEsol": -1.1, "LDA": -1.1, "HSE06": -1.0}, "d33f_pm_per_V": {"r²SCAN+rVV10": 14.27, "r²SCAN": 14.0, "PBEsol": 17.25, "LDA": 17.39, "HSE06": 14.41}, "e31f_C_per_m2": {"r²SCAN+rVV10": -2.34, "r²SCAN": -2.26, "PBEsol": -2.66, "LDA": -2.81, "HSE06": -2.34}, "thickness_coupling_kt2_percent": {"r²SCAN+rVV10": 22.5, "r²SCAN": 21.8, "PBEsol": 25.7, "LDA": 26.8, "HSE06": 23.0}, "C33_GPa": {"r²SCAN+rVV10": 179, "r²SCAN": 180, "PBEsol": 157, "LDA": 161, "HSE06": 178}, "C11_GPa": {"r²SCAN+rVV10": 266, "r²SCAN": 265, "PBEsol": 249, "LDA": 260, "HSE06": 269}, "C12_GPa": {"r²SCAN+rVV10": 133, "r²SCAN": 130, "PBEsol": 129, "LDA": 137, "HSE06": 132}, "C13_GPa": {"r²SCAN+rVV10": 121, "r²SCAN": 119, "PBEsol": 117, "LDA": 124, "HSE06": 120}, "C44_GPa": {"r²SCAN+rVV10": 100, "r²SCAN": 100, "PBEsol": 95, "LDA": 99, "HSE06": 103}, "sound_speed_along_c_km_per_s": {"r²SCAN+rVV10": 8.58, "r²SCAN": 8.59, "PBEsol": 8.21, "LDA": 8.28, "HSE06": 8.59}, "gap_eV": {"r²SCAN+rVV10": 2.33, "r²SCAN": 2.44, "PBEsol": 2.0, "LDA": 1.97, "HSE06": 3.21}, "lattice_constants_A": {"r²SCAN+rVV10": [3.242, 4.803], "r²SCAN": [3.245, 4.822], "PBEsol": [3.251, 4.775], "LDA": [3.228, 4.719], "HSE06": [3.245, 4.799]}, "what_explains_them_in_r²SCAN+rVV10": {"c_over_a": 1.481, "mean_u": 0.4136, "least_and_most_buckling_of_a_column_A": [-0.02, 0.69], "volume_per_cation_site_A3": 21.86, "density_g_per_cm3": 3.132, "by_element": {"Al": {"coordination": 3.8, "bond_A": 1.89, "bader_charge_e": 2.49, "born_charge_11_33_e": [2.56, 2.66], "shift_against_N_pm_per_MV_per_cm": 0.34, "shift_against_N_pm_per_percent_of_strain": 1.32}, "Be": {"coordination": 2.9, "bond_A": 1.691, "bader_charge_e": 1.72, "born_charge_11_33_e": [1.68, 1.81], "shift_against_N_pm_per_MV_per_cm": 0.26, "shift_against_N_pm_per_percent_of_strain": 0.62}, "Sc": {"coordination": 4.1, "bond_A": 2.091, "bader_charge_e": 1.89, "born_charge_11_33_e": [2.99, 3.38], "shift_against_N_pm_per_MV_per_cm": 0.59, "shift_against_N_pm_per_percent_of_strain": 1.97}, "N": {"coordination": 3.5, "bond_A": 1.872, "bader_charge_e": -2.34, "born_charge_11_33_e": [-2.67, -2.86]}}, "largest_shear_stress_that_the_held_shape_leaves_GPa": 1.4, "vacancies'_and_guest_anions'_sites": [{"what": "anion vacancy", "bonded_sites": ["Al", "Al", "Be", "Be"], "nearest_dopant_A": 2.0, "nearest_vacancy_A": 3.2}, {"what": "anion vacancy", "bonded_sites": ["Al", "Al", "Be", "Be"], "nearest_dopant_A": 2.0, "nearest_vacancy_A": 5.5}, {"what": "anion vacancy", "bonded_sites": ["Al", "Be", "Be", "Sc"], "nearest_dopant_A": 2.0, "nearest_vacancy_A": 3.2}], "effective_polar_frequency_11_33_per_cm": [605, 456], "ions'_part_of_the_permittivity_33": {"linear": 9.17, "between fields of ±1 MV/cm": 9.16}, "with_the_ions_clamped": {"e33_C_per_m2": -0.26, "C33_GPa": 343}, "ions'_part_of_e33_C_per_m2": {"linear": 2.82, "between strains of ±0.5%": 2.82}}}}, "changes": {"from": "AlN with Sc on 25% of the cation sites, stress-free", "the wurtzite phase's static permittivity along c": {"r²SCAN+rVV10": 2.25, "r²SCAN": 2.28, "PBEsol": 2.48, "LDA": 2.44, "HSE06": 2.11, "methods_agree_on_the_sign": "yes"}, "the wurtzite phase's e33, in C/m²": {"r²SCAN+rVV10": 0.3, "r²SCAN": 0.34, "PBEsol": 0.35, "LDA": 0.32, "HSE06": 0.29, "methods_agree_on_the_sign": "yes"}, "the wurtzite phase's d33 with its plane clamped, in pm/V": {"r²SCAN+rVV10": 5.21, "r²SCAN": 5.34, "PBEsol": 6.7, "LDA": 6.55, "HSE06": 5.21, "methods_agree_on_the_sign": "yes"}, "the wurtzite phase's thickness coupling kt², in %": {"r²SCAN+rVV10": 6.4, "r²SCAN": 6.8, "PBEsol": 7.7, "LDA": 7.3, "HSE06": 6.4, "methods_agree_on_the_sign": "yes"}, "the wurtzite phase's C33, in GPa": {"r²SCAN+rVV10": -69, "r²SCAN": -71, "PBEsol": -67, "LDA": -69, "HSE06": -68, "methods_agree_on_the_sign": "yes"}}, "r²SCAN+rVV10_structure_of_the_wurtzite_phase": {"cell_A": [[9.727, 0.0, 0.0], [0.0, 11.231, 0.0], [0.0, 0.0, 9.606]], "fractional_positions": {"Al": "0.0086 0.0081 0.9993; 0.1672 0.2501 0.0022; 0.0043 0.1643 0.2625; 0.1643 0.4062 0.2500; 0.0265 0.0244 0.5176; 0.9950 0.1786 0.7545; 0.0097 0.4945 0.9975; 0.1539 0.9121 0.2579; 0.9886 0.5005 0.4392; 0.1500 0.7487 0.5172; 0.9852 0.6854 0.7285; 0.1644 0.9247 0.7554; 0.3337 0.1717 0.2746; 0.4950 0.4007 0.2551; 0.5187 0.2443 0.5125; 0.3370 0.4955 0.0066; 0.4982 0.7501 0.0039; 0.5162 0.9206 0.2663; 0.5201 0.7506 0.5153; 0.5010 0.9155 0.7455; 0.8424 0.2320 0.0123; 0.6717 0.1528 0.2634; 0.8294 0.2518 0.5097; 0.8382 0.7346 0.9859; 0.8437 0.9140 0.1799; 0.6707 0.4964 0.4289; 0.8324 0.9226 0.7514", "Be": "0.1238 0.2765 0.5261; 0.2008 0.3929 0.7771; 0.0058 0.6735 0.2139; 0.6382 0.0224 0.5395; 0.6760 0.1725 0.7620; 0.8367 0.3576 0.8152; 0.6302 0.5250 0.0198; 0.8165 0.6967 0.5491; 0.6653 0.7161 0.7848", "Sc": "0.1537 0.7482 0.9836; 0.3334 0.0062 0.0091; 0.5079 0.2578 0.9838; 0.3387 0.9896 0.4824; 0.3278 0.1744 0.7176; 0.5207 0.4277 0.7349; 0.3285 0.6689 0.2479; 0.3194 0.4873 0.4941; 0.3346 0.6643 0.7424; 0.6658 0.0003 0.9728; 0.8309 0.4098 0.2079; 0.6791 0.6816 0.2432", "N": "0.0030 0.0038 0.1992; 0.1666 0.2434 0.2001; 0.9997 0.1748 0.4580; 0.1401 0.4057 0.4422; 0.9955 0.0084 0.7029; 0.1426 0.2713 0.6983; 0.0053 0.1664 0.9489; 0.1728 0.4150 0.9514; 0.0128 0.5162 0.2070; 0.1484 0.7529 0.2036; 0.9854 0.6467 0.5284; 0.1359 0.9071 0.4528; 0.1531 0.7632 0.7176; 0.9839 0.6419 0.9172; 0.1593 0.9266 0.9478; 0.3330 0.9987 0.2378; 0.5047 0.2390 0.2104; 0.3469 0.1740 0.4727; 0.5160 0.4082 0.4619; 0.3315 0.9871 0.6991; 0.5249 0.2513 0.7123; 0.3247 0.1763 0.9395; 0.5107 0.4399 0.9519; 0.3325 0.4805 0.2129; 0.5001 0.7667 0.2004; 0.3300 0.6803 0.4773; 0.5357 0.9145 0.4636; 0.3227 0.4812 0.7075; 0.5198 0.7491 0.7093; 0.3386 0.6597 0.9697; 0.4925 0.9050 0.9405; 0.6759 0.9932 0.1977; 0.8357 0.2274 0.2037; 0.6747 0.1554 0.4597; 0.8295 0.4111 0.4380; 0.6685 0.0070 0.7139; 0.8278 0.2563 0.7060; 0.6851 0.1734 0.9397; 0.8525 0.3997 0.9692; 0.6457 0.5005 0.2113; 0.8632 0.7504 0.1828; 0.6760 0.6577 0.4625; 0.8141 0.7601 0.7083; 0.6640 0.6668 0.9567; 0.8533 0.9079 0.9578"}}, "run_times": ["one phase's search with PET-MAD, and its r²SCAN+rVV10 relaxations in our DFT code, 2 runs (93 atoms): 813 to 2,934 s each on 8 vCPUs (AMD EPYC).", "r²SCAN+rVV10 relaxations and responses to fields and strains, for 1 phase, in our DFT code (93 atoms): 802 s on 16 vCPUs (AMD EPYC).", "the phases relaxed again in r²SCAN, in our DFT code, with steps from PET-MAD (93 atoms): 58 s on 8 vCPUs (AMD EPYC).", "r²SCAN relaxations and responses to fields and strains, for 1 phase, in our DFT code (93 atoms): 621 s on 16 vCPUs (AMD EPYC).", "the phases relaxed again in PBEsol, in our DFT code, with steps from PET-MAD (93 atoms): 39 s on 8 vCPUs (AMD EPYC).", "PBEsol relaxations and responses to fields and strains, for 1 phase, in our DFT code (93 atoms): 296 s on 16 vCPUs (AMD EPYC).", "the phases relaxed again in LDA, in our DFT code, with steps from PET-MAD (93 atoms): 28 s on 8 vCPUs (AMD EPYC).", "LDA relaxations and responses to fields and strains, for 1 phase, in our DFT code (93 atoms): 211 s on 16 vCPUs (AMD EPYC).", "HSE06 relaxations and responses to fields and strains, for 1 phase, in our DFT code (93 atoms): 128 s on one H200."]}